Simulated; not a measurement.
{"formula": "Cu2Al6O5(BO3)4", "space_group": "Cm", "property": "relaxed structure and formation energy", "method": {"name": "r²SCAN", "program": "dft", "known_error": "On oxides and halides in our tests, it missed measured formation enthalpies by 0.07 eV per atom and volumes by 1% on average. Its competing phases and elements may have used any of our builds. Put on one zero, their energies agreed within 0.13 meV per atom in nine of ten, but about one magnetic run in fifty ended in another state."}, "notes": ["A learned potential took the relaxation's first steps, and DFT finished it. No distortion of lower symmetry was looked for, except any that an order of spins or orbitals brings, so the crystal may be unstable against one.", "The hull is built from a list of measured and predicted phases of these elements, in the same method. Most of those were relaxed by a learned potential and then loosely by DFT, which in a few left the potential's cell as it was.", "In our tests the cohesive energies of 22 transition metals missed by 0.4 eV per atom on average, and a compound carries its elements' errors in proportion.", "A label such as Cu1 counts that element's sites, in the structure's order.", "The formation energy is relative to fcc Cu, fcc Al, α-rhombohedral B and O₂ molecules.", "Our list of phases has no other structure of this formula, so none was compared.", "The relaxed crystal is itself among the listed phases, one from the Materials Project.", "Its gap is called direct or indirect in the zone of the magnetic cell, which is twice as large as the crystal's primitive cell and folds its bands.", "r²SCAN can choose the wrong magnetic order, or give one to a crystal that really has none."], "caution": "Some of these results are doubtful; see the notes after them.", "structure": {"cell": {"a": 14.781, "b": 5.673, "c": 10.575, "beta": 134.33}, "sites": [["Cu", "2a", 0, 0, 0], ["Cu", "2a", 0.1571, 0, 0.9463], ["Al", "2a", 0.2129, 0, 0.3724], ["Al", "2a", 0.3706, 0, 0.319], ["Al", "4b", 0.4324, 0.251, 0.154], ["Al", "4b", 0.4403, 0.2484, 0.6641], ["B", "2a", 0.4194, 0, 0.8993], ["B", "2a", 0.6816, 0, 0.891], ["B", "2a", 0.6877, 0, 0.4194], ["B", "2a", 0.945, 0, 0.4176], ["O", "2a", 0.0433, 0, 0.2304], ["O", "2a", 0.2053, 0, 0.1961], ["O", "2a", 0.3346, 0, 0.1083], ["O", "2a", 0.3974, 0, 0.5162], ["O", "2a", 0.4261, 0, 0.775], ["O", "2a", 0.5592, 0, 0.2873], ["O", "2a", 0.8113, 0, 0.0342], ["O", "2a", 0.9412, 0, 0.5422], ["O", "2a", 0.9737, 0, 0.8003], ["O", "4b", 0.1148, 0.2952, 0.819], ["O", "4b", 0.2535, 0.2875, 0.4846], ["O", "4b", 0.417, 0.2046, 0.9647], ["O", "4b", 0.4442, 0.2883, 0.3512]], "relaxed_in": "r²SCAN", "before_relaxation": {"source": "a calculated one from the Materials Project", "space_group": "Cm", "cell": {"a": 14.891, "b": 5.736, "c": 10.664, "beta": 134.26}, "sites": [["Cu", "2a", 0, 0, 0], ["Cu", "2a", 0.1596, 0, 0.9458], ["Al", "2a", 0.2154, 0, 0.3754], ["Al", "2a", 0.3723, 0, 0.3211], ["Al", "4b", 0.4364, 0.251, 0.1592], ["Al", "4b", 0.4428, 0.2478, 0.6671], ["B", "2a", 0.4244, 0, 0.9046], ["B", "2a", 0.6852, 0, 0.8968], ["B", "2a", 0.6912, 0, 0.4239], ["B", "2a", 0.9467, 0, 0.4202], ["O", "2a", 0.0464, 0, 0.236], ["O", "2a", 0.2086, 0, 0.2012], ["O", "2a", 0.3383, 0, 0.1119], ["O", "2a", 0.4013, 0, 0.5208], ["O", "2a", 0.4269, 0, 0.7767], ["O", "2a", 0.5628, 0, 0.2949], ["O", "2a", 0.8148, 0, 0.0359], ["O", "2a", 0.9458, 0, 0.5473], ["O", "2a", 0.975, 0, 0.8014], ["O", "4b", 0.1175, 0.2973, 0.8251], ["O", "4b", 0.2565, 0.2881, 0.4875], ["O", "4b", 0.4235, 0.2027, 0.9722], ["O", "4b", 0.4449, 0.2892, 0.3528]]}}, "values": {"formation_energy_eV_per_atom": -2.712, "energy_above_hull_meV_per_atom": 15, "cohesive_energy_eV_per_atom": 6.24, "band_gap_eV": 1.5, "gap_is_direct": false, "least_direct_gap_eV": 1.51, "density_g_per_cm3": 3.16, "volume_Å3_per_atom": 10.94, "magnetic_order": "antiferromagnetic", "kind_of_order_is_decided_in_this_method": true, "net_moment_μB_per_formula_unit": 0.0, "dimensions_of_bonding": 3, "is_polar": true, "nearest_neighbours_Å": {"B–O": 1.36, "Al–O": 1.79, "Cu–O": 1.86}, "neighbours": {"Cu1 and Cu2": "5 O at 1.86 to 2.20 Å and 1 Cu at 2.75 Å [CuO₅ trigonal bipyramid]", "Al1 and Al2": "5 O at 1.79 to 1.99 Å [AlO₅ trigonal bipyramid]", "Al3 and Al4": "6 O at 1.83 to 1.99 Å [AlO₆ octahedron, angles 79 to 101°]", "B1, B2, B3 and B4": "3 O at 1.36 to 1.39 Å", "O1 and O3": "3 Al at 1.81 to 1.89 Å and 1 Cu at 1.88 to 2.04 Å", "O2": "2 Al at 1.79 and 1.80 Å (101° apart) and 2 Cu at 2.17 and 2.20 Å", "O4": "4 Al (1 at 1.83, 2 at 1.86 and 1 at 1.99 Å)", "O5, O6, O7, O8, O11 and O13": "1 B at 1.36 to 1.39 Å and 2 Al at 1.85 to 1.99 Å", "O9": "2 Al at 1.83 Å and 2 Cu at 1.86 and 1.97 Å", "O10 and O12": "1 B at 1.36 Å, 1 Al at 1.87 Å and 1 Cu at 1.95 to 1.96 Å"}, "shortest_distances_of_other_pairs_Å": {"Al–Al": 2.76, "Cu–Al": 2.8}, "lowest_mixture_of_other_formulas": [{"formula": "Al8O5(BO4)(BO3)3", "space_group": "C2/m", "share_of_atoms": 0.776, "formation_energy_eV_per_atom": -3.087}, {"formula": "CuB2O4", "space_group": "I-42d", "share_of_atoms": 0.121, "formation_energy_eV_per_atom": -2.092, "structure_is_from": "the Materials Project"}, {"formula": "CuO", "space_group": "C2/c", "share_of_atoms": 0.103, "formation_energy_eV_per_atom": -0.771, "structure_is_from": "the Materials Project"}], "energy_above_that_mixture_meV_per_atom": 15}, "notes_on_the_results": {"notes": ["Through its 5 O, each Cu shares edges with 1 Cu and 3 Al, and corners with 3 Al and 2 B. Through their 5 O, Al1 and Al2 each share edges with 1 Cu and 3 Al, and corners with 1 Cu, 2 Al (Al–O–Al 129 to 130°) and 2 B. Through their 6 O, Al3 and Al4 each share edges with 1 Cu and 3 Al, and corners with 1 Cu, 1 Al (Al–O–Al 129 to 130°) and 4 B. Through their 3 O, B1 and B2 each share corners with 2 Cu and 4 Al. Through their 3 O, B3 and B4 each share corners with 6 Al.", "Without a U, the gap in r²SCAN of a compound with moments on an open d shell can be several times too narrow."]}, "run_times": {"relaxation_and_ground_state": ["The learned potential PET-MAD, first guess at the structure, which DFT may not use (29 atoms): 18 s on 4 vCPUs (AMD EPYC).", "r²SCAN single point, 2 runs (29 atoms, 36 k-points): 22 s (light settings) and 38 s (spin-polarised) on 4 vCPUs.", "r²SCAN single point, 12 runs (spin-polarised, light settings): from 10 s (29 atoms, 36 k-points) to 31 s (58 atoms, 18 k-points) on 16 vCPUs (AMD EPYC), summing to 3.6 min.", "r²SCAN single point, 3 runs (spin-polarised): from 4 s (29 atoms, 144 k-points) to 5 s (58 atoms, 72 k-points) on one H100 GPU, summing to 14 s.", "r²SCAN relaxation (29 atoms, 36 k-points, spin-polarised, 6 steps): 82 s on 4 vCPUs (Intel Xeon Platinum 8259CL).", "r²SCAN single point with band energies (58 atoms, 72 k-points, bands at 92 k-points, spin-polarised): 3.9 min on 16 vCPUs (Intel Xeon).", "r²SCAN single point with band energies (58 atoms, 72 k-points, bands at 52 k-points, spin-polarised): 7 s on one H100 GPU.", "Together these used 2.2 vCPU-hours and 21 s of an H100."]}}